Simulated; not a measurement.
{"formula": "KSn4(PO4)3", "space_group": "R3c", "property": "phonon spectrum", "method": {"name": "harmonic phonons by finite displacements in r²SCAN", "program": "The DFT code for the forces and phonopy 4.13 for the dynamical matrices, with our own scripts for the force constants, their interpolation and the sums", "known_error": "In our tests of r²SCAN on insulators without moments, the highest optical frequency at Γ, without any longitudinal shift, was typically 1.3% from the measured one (91 crystals) and the entropy at 298 K 1.2% (62), with nine in ten within about 6 and 4%, but one soft polar mode was 30% too low. Those tests had phonopy's usual interpolation, and not this one, which hasn't been tested against measurement. It's least sure for the softest sound waves, which it can make too stiff or too soft, and so for the displacements, above all in layers, chains or molecules."}, "notes": ["The force constants are from frozen waves at 2 distinct wavevectors, on a superlattice that is at least 13 Å across.", "The LO–TO splitting is from Born charges and ε∞ found by perturbation theory with r²SCAN.", "The optical frequencies at Γ are without the shift of the longitudinal modes.", "The sums over the modes are given whether or not the crystal survives to each temperature, and leave out anharmonicity and thermal expansion.", "An instability between the calculated wavevectors could be missed, as could a weak one to a uniform strain.", "The Debye temperature is that of a Debye spectrum with the same mean frequency, and can lie far from the usual one, which rests on the sound waves.", "Wavevectors q are in the reciprocal axes of the conventional cell.", "The values leave out spin–orbit coupling.", "The remaining notes are on the crystal's structure and ground state.", "The gap in r²SCAN is typically 20 to 30% too narrow, by our tests."], "values": {"has_imaginary_modes": false, "highest_frequency_cm-1": 1115, "optical_frequencies_at_gamma_cm-1": [21, 21, 23, 35, 35, 49, 49, 51, 54, 63, 63, 84, 84, 86, 97, 104, 104, 106, 110, 110, 120, 120, 122, 124, 131, 135, 135, 149, 149, 150, 151, 151, 157, 157, 158, 166, 170, 170, 179, 179, 188, 196, 196, 197, 198, 250, 252, 259, 259, 266, 266, 278, 278, 291, 291, 291, 300, 305, 305, 310, 310, 310, 312, 377, 377, 393, 393, 393, 427, 445, 445, 450, 450, 455, 458, 562, 562, 565, 565, 572, 572, 579, 579, 580, 585, 585, 592, 593, 593, 598, 598, 599, 614, 964, 964, 967, 967, 969, 970, 988, 988, 989, 993, 993, 995, 995, 998, 1002, 1007, 1007, 1048, 1055, 1055, 1055, 1061, 1061, 1083], "highest_longitudinal_frequency_at_gamma_cm-1": 1115, "frequencies_at_zone_boundary_cm-1": {"q = (0, 1/2, 1)": [34, 36, 38, 39, 40, 45, 45, 48, 55, 55, 58, 66, 73, 79, 85, 88, 90, 91, 93, 95, 97, 101, 109, 113, 118, 125, 132, 133, 136, 137, 139, 145, 147, 151, 153, 155, 158, 168, 169, 170, 171, 172, 179, 179, 188, 194, 195, 198, 253, 253, 265, 265, 270, 271, 287, 287, 293, 295, 302, 303, 304, 307, 309, 311, 318, 331, 380, 389, 390, 396, 398, 407, 445, 446, 448, 451, 451, 455, 565, 565, 567, 568, 570, 571, 580, 582, 583, 587, 588, 594, 595, 596, 597, 597, 605, 605, 965, 966, 966, 966, 968, 969, 988, 992, 992, 994, 995, 1000, 1002, 1002, 1008, 1010, 1035, 1042, 1048, 1050, 1064, 1066, 1098, 1109]}, "dispersion_cm-1": {"(ζ, 0, 0)": {"ζ = 0": [0, 0, 0, 21, 21, 23, 35, 35, 49, 49, 51, 54, 63, 63, 83, 84, 86, 97, 104, 104, "…", 1055, 1055, 1055, 1061, 1083, 1115], "ζ = 3/4*": [31, 31, 35, 37, 38, 43, 43, 49, 51, 51, 55, 57, 72, 74, 83, "…", 1054, 1063, 1063, 1090, 1100], "ζ = 3/2": [34, 36, 38, 39, 40, 45, 45, 48, 55, 55, 58, 66, 73, 79, 85, "…", 1050, 1064, 1066, 1098, 1109]}, "(ζ, ζ, 0)": {"ζ = 0": [0, 0, 0, 21, 21, 23, 35, 35, 49, 49, 51, 54, 63, 63, 83, 84, 86, 97, 104, 104, "…", 1055, 1055, 1055, 1061, 1083, 1115], "ζ = 1/3*": [35, 36, 39, 41, 42, 45, 46, 48, 50, 53, 60, 62, 76, 77, 82, "…", 1049, 1066, 1066, 1100, 1101], "ζ = 1/2": [34, 36, 38, 39, 40, 45, 45, 48, 55, 55, 58, 66, 73, 79, 85, "…", 1050, 1064, 1066, 1098, 1109]}, "(0, 0, ζ)": {"ζ = 0": [0, 0, 0, 21, 21, 24, 35, 35, 49, 49, 51, 54, 63, 63, 83, 83, 88, 97, 104, 104, 107, 110, 110, 120, 120, "…", 1048, 1055, 1055, 1061, 1061, 1083, 1100], "ζ = 3/4*": [20, 20, 26, 29, 29, 37, 42, 42, 49, 50, 50, 56, 67, 67, 84, 84, 90, 95, 99, 99, 111, 111, 111, "…", 1050, 1057, 1057, 1061, 1061, 1082, 1097], "ζ = 3/2*": [32, 32, 32, 32, 44, 44, 49, 49, 49, 49, 52, 52, 78, 78, 78, 78, 92, 92, 99, 99, 99, 99, 117, 117, 125, 125, 125, 125, 128, 128, 149, 149, 151, 151, 151, 151, 170, 170, 170, 170, 173, 173, 183, 183, 183, 183, "…", 1000, 1000, 1001, 1001, 1001, 1001, 1047, 1047, 1060, 1060, 1060, 1060, 1089, 1089]}}, "density_of_states": {"bin_width_cm-1": 100, "percent_of_modes": [17, 23, 9, 10, 6, 13, 2, 0, 0, 10, 9, 1]}, "mean_frequency_cm-1": 421, "mean_frequency_by_element_cm-1": {"K": 140, "Sn": 126, "P": 635, "O": 490}, "debye_temperature_of_the_mean_frequency_K": 808, "widest_gap_cm-1": 349, "branch_groups": [{"branches": 48, "range_cm-1": [0, 202], "kinetic_energy_percent": {"Sn": 42, "O": 38, "K": 12}}, {"branches": 18, "range_cm-1": [250, 336], "kinetic_energy_percent": {"O": 70, "Sn": 18, "P": 12}}, {"branches": 6, "range_cm-1": [377, 427], "kinetic_energy_percent": {"O": 94}}, {"branches": 6, "range_cm-1": [445, 458], "kinetic_energy_percent": {"O": 94}}, {"branches": 6, "range_cm-1": [562, 572], "kinetic_energy_percent": {"O": 74, "P": 24}}, {"branches": 12, "range_cm-1": [579, 615], "kinetic_energy_percent": {"O": 76, "P": 23}}, {"branches": 6, "range_cm-1": [964, 970], "kinetic_energy_percent": {"O": 97}}, {"branches": 10, "range_cm-1": [988, 1010], "kinetic_energy_percent": {"O": 59, "P": 41}}, {"branches": 6, "range_cm-1": [1035, 1066], "kinetic_energy_percent": {"O": 59, "P": 41}}, {"branches": 2, "range_cm-1": [1082, 1115], "kinetic_energy_percent": {"O": 59, "P": 41}}], "zero_point_energy_meV_per_atom": 78.3, "vibrational_free_energy_meV_per_atom": {"50 K": 78, "100 K": 75, "200 K": 62, "298 K": 42, "600 K": -52, "1000 K": -229}, "vibrational_entropy_J_per_K_mol_atoms": {"50 K": 3.2, "100 K": 8.0, "200 K": 16.1, "298 K": 22.5, "600 K": 36.5, "1000 K": 48.3}, "isochoric_heat_capacity_J_per_K_mol_atoms": {"50 K": 4.8, "100 K": 9.2, "200 K": 14.4, "298 K": 17.6, "600 K": 22.1, "1000 K": 23.8}, "isochoric_specific_heat_at_298_K_J_per_g_K": 0.44, "mean_on_site_force_constant_N_per_m": {"K": 49, "Sn": 191, "P": 981, "O": 324}, "rms_displacement_along_one_axis_at_298_K_Å": {"K": 0.125, "Sn": 0.13, "P": 0.11, "O": 0.138}, "rms_displacement_along_one_axis_at_0_K_Å": {"K": 0.059, "Sn": 0.044, "P": 0.045, "O": 0.065}, "rms_displacement_by_axis_at_298_K_Å": {"K": {"c": 0.132, "perpendicular to c": 0.122}, "Sn": {"c": 0.134, "perpendicular to c": 0.129}, "P": {"c": 0.111, "perpendicular to c": 0.109}, "O": {"c": 0.136, "perpendicular to c": 0.139}}}, "structure": {"cell": {"a": 9.829, "c": 24.57}, "sites": [["K", "6a", 0, 0, -0.0007], ["Sn", "6a", 0, 0, 0.1492], ["Sn", "18b", 0.1593, 0.409, 0.453], ["P", "18b", 0.005, 0.4703, 0.2494], ["O", "18b", 0.0114, 0.4681, 0.6932], ["O", "18b", 0.0381, 0.2504, 0.9137], ["O", "18b", 0.1119, 0.3712, 0.1266], ["O", "18b", 0.1673, 0.4907, 0.2634]], "relaxed_in": "r²SCAN", "starting_structure": "a measured one from the Crystallography Open Database"}, "ground_state": {"method": "r²SCAN", "program": "dft", "energy_above_hull_meV_per_atom": 0, "magnetic_order": "none"}, "notes_on_the_results": {"notes": ["For the interpolation, each force constant, apart from the dipoles' part, which is summed by Ewald's method, is shared among its pair's periodic images, with weights that fall as the seventh power of their distance, and the shares are then adjusted to meet Born and Huang's conditions of rotational invariance and zero stress. That leaves the modes at the superlattice's own wavevectors as they were calculated.", "The zone's boundary is listed only where a wave doubles the cell. The softest mode there has 70% of its kinetic energy on Sn and 20% on O.", "The dispersion's lines are in the reciprocal axes of the conventional cell, and run from Γ up to the wave that doubles the primitive cell. A point with * is interpolated, which is least sure for the lowest branches, and can make a real mode imaginary, or an imaginary one real. At ζ = 0 the longitudinal modes have their shift for that direction. Only the lowest and the highest modes are listed, and … stands for the rest."]}, "run_times": {"this_property": ["r²SCAN single point (40 atoms, 16 k-points): 32 s on 4 vCPUs (AMD EPYC).", "r²SCAN single point, 100 runs: from 11 s (40 atoms, 16 k-points) to 32 s (80 atoms, 8 k-points) on 16 vCPUs (AMD EPYC), summing to 36 min.", "r²SCAN DFPT permittivity and Born charges with their ground state (40 atoms, 16 k-points, further k-points of its own for the field's response): 35 s on 16 vCPUs (AMD EPYC).", "phonopy, phonon spectrum and thermal properties from given force constants (40 atoms): 11 s on 4 vCPUs (AMD EPYC).", "phonopy, phonon spectrum and thermal properties from given force constants (40 atoms): 1.9 min on 1 vCPU (Intel Xeon).", "phonopy, phonon density of states from given force constants (40 atoms): 32 s on 1 vCPU (Intel Xeon).", "phonopy, phonon dispersion from given force constants (40 atoms): 3 s on 1 vCPU (Intel Xeon).", "Together these used 9.9 vCPU-hours."]}}